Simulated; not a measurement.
{"material": "amorphous Sn₅₁Al₃₀Si₁₉ oxide", "family": "amorphous oxide semiconductors", "design": {"base": "Sn", "second": "Al", "second_percent": 30, "third": "Si", "third_percent": 19, "fourth": null, "fourth_percent": 0}, "nominal_atomic_percent": {"Al": 10.53, "O": 64.91, "Si": 6.67, "Sn": 17.89}, "method": "One cell of this glass, which learned potentials quenched from the melt and DFT then relaxed. One cell's values scatter about the glass's. Springs kept the hot anions from pairing. So fast a quench leaves more disorder than a real glass has, and the composition may really crystallise or unmix. VASP then calculated the cells in r²SCAN+rVV10 at one k-point, without spin. A cell counts as relaxed if no force is over 0.15 eV/Å. A learned potential proposes how the ions follow a strain or a field, and directions in which it slides are pinned. That can leave one cell's modulus a fifth too high. The moduli are Voigt's averages, an upper bound. Neighbours are counted within 1.32 times the cation's usual distance to its three nearest anions, and their means are over the cations. The mean bond length averages each kind of bond's median. The formation energy is from the elements' crystals and molecules, whose runs had their own cutoff and k-meshes, with no correction. The electrons' responses are plain r²SCAN's. The spectrum is of independent electrons on a finer mesh, with the empty bands raised by HSE06's shift. Tauc's line is fitted where α is 30,000 to 200,000 per cm, and no gap is given where it ends well below the cells' lowest transitions. The index is at 633 nm, from ε∞ in a finite field, with that spectrum's dispersion.", "check_against_measurements": {"summary": "Against measurements on dense films and bulk glasses of oxides and oxynitrides, this method's mean error, and its root-mean-square error in a change, were: density 1% low and 5% (45 cases); Young's modulus 18% low and 21% (29 cases); index 1% high and 3% (34 cases); dielectric constant κ 3% low and 37% (76 cases); Tauc gap 13% low and 23% (31 cases, and 1 with no value). Over amorphous materials of all sorts, they were 1% high and 2% for 50 bond lengths, and 1% high and 13% for 53 coordination numbers. No formation energy or thermal conductivity was compared.", "properties": {"density": {"bar": "met", "least_change_taken_as_resolved": "12%"}, "Young's modulus": {"bar": "missed, with an error in a change of 21% (23% among films), against a bar of 11% and 64% for predicting no change", "least_change_taken_as_resolved": "26%"}, "refractive index": {"bar": "missed, with an error in a change of 4.1% among films, against a bar of 3.5% and 19% for predicting no change", "least_change_taken_as_resolved": "7%"}, "dielectric constant κ": {"bar": "missed, with an error in a change of 37% (45% among films), against a bar of 15% and 90% for predicting no change", "least_change_taken_as_resolved": "57%"}, "mean bond length": {"bar": "missed, with an error in a change of 2.7% among films, against a bar of 2% and 22% for predicting no change", "least_change_taken_as_resolved": "4%"}, "mean coordination number": {"bar": "missed, with an error in a change of 13% (15% among films), against a bar of 10% and 69% for predicting no change", "least_change_taken_as_resolved": "17%"}}}, "atoms_in_the_cell": {"Al": 10, "O": 65, "Si": 7, "Sn": 18}, "density_g_per_cm3": 5.005, "youngs_modulus_gpa": 109.189, "mean_coordination": 5.171, "mean_bond_length_angstrom": 1.94, "formation_energy_ev_per_atom": -2.339, "static_dielectric_constant": 13.493, "refractive_index": 1.859, "bulk_modulus_gpa": 90.78, "shear_modulus_gpa": 42.011, "electronic_dielectric_constant": 3.35, "hse06_gap_between_levels_at_gamma_ev": 3.275, "failures": [], "structure_from_the_learned_potential": {"cubic_cell_side_angstrom": 10.672, "positions_angstrom": {"Al": [[6.021, 8.285, 4.345], [1.013, 8.654, 5.551], [1.854, 3.439, 8.413], [8.219, 0.768, 10.396], [0.105, 2.974, 3.682], [8.389, 3.585, 1.598], [1.893, 0.198, 8.361], [3.076, 6.943, 3.866], [2.167, 6.805, 7.875], [6.051, 5.195, 10.644]], "O": [[5.674, 10.035, 6.884], [9.938, 6.481, 1.449], [1.968, 7.004, 9.614], [1.662, 10.042, 6.637], [0.809, 7.236, 6.751], [7.254, 10.418, 9.381], [3.569, 10.212, 8.242], [4.291, 9.02, 10.59], [10.618, 1.557, 2.454], [4.854, 6.897, 4.066], [6.719, 7.228, 5.688], [8.815, 5.948, 6.642], [7.736, 1.948, 1.139], [7.421, 5.398, 9.344], [5.679, 3.53, 10.249], [7.806, 0.879, 6.713], [8.26, 2.125, 9.074], [1.411, 3.583, 2.244], [8.93, 7.027, 4.095], [9.585, 3.633, 0.263], [4.94, 5.888, 1.317], [4.83, 9.601, 4.426], [5.657, 0.589, 2.175], [10.036, 9.247, 2.52], [2.032, 6.003, 1.307], [4.679, 6.142, 9.65], [7.735, 3.58, 7.136], [3.413, 0.842, 5.45], [4.002, 2.814, 3.036], [3.518, 3.091, 8.769], [2.958, 0.166, 2.421], [3.192, 8.033, 2.338], [1.253, 3.831, 10.085], [8.067, 0.901, 3.512], [7.847, 10.181, 1.242], [6.726, 4.549, 4.266], [5.789, 2.01, 8.033], [0.69, 9.777, 8.898], [7.313, 7.401, 0.274], [3.757, 7.493, 7.547], [2.752, 8.176, 5.222], [1.927, 5.053, 7.547], [7.363, 9.536, 4.985], [9.455, 3.983, 2.937], [4.802, 1.017, 10.104], [8.816, 8.468, 7.759], [6.144, 7.91, 8.48], [10.014, 0.592, 10.601], [1.388, 9.498, 0.658], [10.452, 3.684, 7.796], [1.085, 7.382, 3.781], [0.195, 4.692, 4.797], [9.625, 8.607, 10.514], [7.169, 4.818, 1.455], [1.992, 1.161, 10.275], [5.462, 5.435, 7.296], [1.817, 2.824, 4.493], [10.305, 1.689, 5.015], [1.174, 10.227, 4.194], [5.963, 1.321, 4.992], [9.996, 9.291, 5.403], [6.86, 7.794, 2.814], [9.94, 5.968, 9.215], [1.565, 1.796, 7.602], [2.892, 5.185, 3.806]], "Si": [[7.353, 2.081, 7.683], [6.681, 0.138, 5.786], [0.069, 9.777, 10.339], [2.685, 3.677, 3.347], [7.25, 0.714, 2.149], [4.883, 2.532, 9.309], [5.062, 6.72, 8.163]], "Sn": [[0.618, 2.316, 0.685], [0.065, 5.306, 6.666], [3.426, 0.08, 0.539], [1.513, 9.098, 2.591], [1.485, 1.221, 5.666], [8.567, 7.987, 5.874], [9.802, 0.059, 3.885], [8.258, 7.387, 9.236], [0.641, 5.765, 10.659], [5.473, 9.85, 8.972], [4.465, 0.956, 3.72], [8.917, 4.096, 9.011], [6.125, 5.84, 2.903], [3.515, 7.09, 0.479], [6.978, 5.196, 6.081], [8.495, 8.227, 1.632], [10.325, 5.932, 3.328], [3.761, 9.614, 6.213]]}}, "structure_relaxed_by_dft": {"cubic_cell_side_angstrom": 10.652, "positions_angstrom": {"Al": [[5.986, 8.276, 4.322], [1.006, 8.647, 5.543], [1.862, 3.428, 8.404], [8.215, 0.76, 10.38], [0.09, 2.971, 3.71], [8.361, 3.574, 1.597], [1.9, 0.207, 8.387], [3.059, 6.933, 3.863], [2.162, 6.805, 7.857], [6.058, 5.213, 10.615]], "O": [[5.669, 10.009, 6.871], [9.941, 6.461, 1.425], [1.964, 7.016, 9.592], [1.657, 10.015, 6.645], [0.809, 7.223, 6.727], [7.273, 10.372, 9.356], [3.571, 10.203, 8.241], [4.298, 9.018, 10.586], [10.61, 1.549, 2.475], [4.832, 6.88, 4.057], [6.697, 7.205, 5.658], [8.807, 5.929, 6.55], [7.708, 1.941, 1.132], [7.41, 5.399, 9.303], [5.704, 3.541, 10.217], [7.809, 0.863, 6.68], [8.256, 2.105, 9.053], [1.394, 3.585, 2.256], [8.892, 7.028, 3.993], [9.56, 3.602, 0.268], [4.927, 5.872, 1.309], [4.811, 9.595, 4.426], [5.611, 0.588, 2.168], [10.018, 9.251, 2.495], [2.049, 5.977, 1.295], [4.674, 6.144, 9.628], [7.723, 3.575, 7.118], [3.403, 0.84, 5.472], [3.988, 2.812, 3.033], [3.525, 3.083, 8.76], [2.931, 0.185, 2.439], [3.183, 8.025, 2.336], [1.25, 3.812, 10.07], [8.03, 0.901, 3.503], [7.817, 10.155, 1.235], [6.691, 4.523, 4.249], [5.794, 1.989, 8.011], [0.675, 9.771, 8.882], [7.3, 7.368, 0.278], [3.75, 7.504, 7.525], [2.742, 8.17, 5.202], [1.927, 5.049, 7.551], [7.341, 9.51, 4.949], [9.426, 3.966, 2.937], [4.834, 1.028, 10.097], [8.792, 8.439, 7.712], [6.142, 7.902, 8.467], [10.008, 0.596, 10.606], [1.388, 9.459, 0.657], [10.432, 3.666, 7.782], [1.072, 7.368, 3.772], [0.185, 4.676, 4.796], [9.595, 8.59, 10.493], [7.169, 4.826, 1.446], [2.021, 1.148, 10.282], [5.438, 5.426, 7.272], [1.809, 2.805, 4.502], [10.269, 1.684, 5.029], [1.168, 10.209, 4.202], [5.951, 1.334, 4.986], [9.965, 9.259, 5.37], [6.808, 7.8, 2.787], [9.933, 5.956, 9.165], [1.563, 1.794, 7.61], [2.867, 5.18, 3.832]], "Si": [[7.361, 2.064, 7.653], [6.67, 0.131, 5.762], [0.069, 9.752, 10.33], [2.669, 3.674, 3.359], [7.21, 0.707, 2.139], [4.9, 2.536, 9.29], [5.056, 6.718, 8.141]], "Sn": [[0.624, 2.306, 0.702], [0.066, 5.294, 6.667], [3.478, 0.102, 0.579], [1.504, 9.087, 2.593], [1.469, 1.205, 5.678], [8.544, 7.955, 5.825], [9.771, 0.068, 3.871], [8.244, 7.39, 9.217], [0.654, 5.762, 10.624], [5.477, 9.838, 8.957], [4.439, 0.965, 3.74], [8.901, 4.082, 9.005], [6.11, 5.836, 2.893], [3.515, 7.09, 0.481], [6.949, 5.173, 6.061], [8.477, 8.197, 1.648], [10.316, 5.905, 3.304], [3.749, 9.586, 6.219]]}}, "run_times": ["melt and quench on the learned potential PET-MAD-S 1.6 (with VASP's single points, to correct its pressure), 6 runs (100 to 102 atoms): 2,628 to 4,649 s each on 16 vCPUs (AMD EPYC, Intel Xeon).", "r²SCAN+rVV10 relaxation in VASP, 6 runs (100 to 102 atoms): 263 to 697 s each on 16 vCPUs (AMD EPYC, Intel Xeon).", "r²SCAN response to a field in VASP, 4 runs (100 to 102 atoms): 771 to 1,670 s each on 16 vCPUs (AMD EPYC, Intel Xeon).", "r²SCAN+rVV10 force constants in VASP, 4 runs (100 to 102 atoms): 641 to 770 s each on 16 vCPUs (AMD EPYC, Intel Xeon).", "r²SCAN+rVV10 elastic constants in VASP, 6 runs (100 to 102 atoms): 965 to 1,516 s each on 16 vCPUs (AMD EPYC, Intel Xeon).", "HSE06 levels in VASP, 4 runs (100 to 102 atoms): 180 to 262 s each on 16 vCPUs (AMD EPYC).", "r²SCAN optical spectrum in VASP, 4 runs (100 to 102 atoms): 716 to 1,563 s each on 16 vCPUs (AMD EPYC, Intel Xeon)."]}